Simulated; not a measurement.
{"formula": "KPrSiSe4", "space_group": "P2_1", "property": "Bader charges", "method": {"name": "r²SCAN+rVV10, with Bader's analysis of the density", "program": "our DFT code", "known_error": "In our tests on ten compounds of lanthanides with 4f in the core, our DFT code's charge on the lanthanide was 0.03 to 0.08 e higher than VASP's, and no other element's differed by more."}, "notes": ["A Bader charge is not an oxidation state: in a salt it's usually smaller, and in an alloy it also counts how the atoms share the space.", "Our own script averages the atoms' charges, and gives any maximum of the density on a bond between two like atoms of a non-metal or metalloid to those atoms.", "The remaining notes are on the crystal's structure and ground state.", "Pr is calculated as trivalent, with its 4f electrons held in the core, so their moment and levels are left out. Its PAW file is pslibrary's, regenerated with an added f projector that was set by agreement with VASP.", "The gap in r²SCAN+rVV10 is usually too narrow, but the 4f levels that are left out, above all Pr's and Tb's, can really lie inside a wide gap, and make the real one narrower still."], "values": {"mean_charges_e": {"K": 0.84, "Pr": 1.91, "Si": 2.27, "Se": -1.25}, "mean_basin_volumes_Å3": {"K": 22.1, "Pr": 20.7, "Si": 7.8, "Se": 37.2}}, "structure": {"cell": {"a": 6.778, "b": 6.969, "c": 8.874, "beta": 107.9}, "sites": [["K", "2a", 0.2337, 0, 0.4348], ["Pr", "2a", 0.2706, 0.009, 0.9478], ["Si", "2a", 0.2851, 0.4796, 0.1865], ["Se", "2a", 0.0895, 0.478, 0.3492], ["Se", "2a", 0.093, 0.4382, 0.9287], ["Se", "2a", 0.4751, 0.7402, 0.7631], ["Se", "2a", 0.4856, 0.7476, 0.2229]], "relaxed_in": "r²SCAN+rVV10", "starting_structure": "a calculated one from the Materials Project"}, "ground_state": {"method": "r²SCAN+rVV10", "program": "our DFT code", "energy_above_hull_meV_per_atom": 0, "magnetic_order_without_4f_moments": "none"}, "run_times": {"this_property": ["Our DFT code, r²SCAN+rVV10 single point with Bader charges (14 atoms, 96 k-points): 25 s on 16 vCPUs (AMD EPYC)."]}}